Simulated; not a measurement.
{"formula": "SiO2", "space_group": "I-42d", "property": "point defect", "of": {"defect": "Al on Si's site"}, "method": {"name": "r²SCAN supercell at one k-point, searched from several starting structures in PBEsol, relaxed in VASP, given its energies by single points in our DFT code, corrected for its size, and set against HSE06's band edges", "program": "VASP 6.6.1 for the supercells' structures, with our DFT code for their energies, our DFT code for the band edges and the permittivity, and pydefect 0.10.1 for the correction", "known_error": "Twenty-four acceptors' levels were 0.26 eV from measured ones on average, and mostly too deep, and localised holes were up to 0.8 eV too deep; formation energies were 0.5 eV off for Schottky and Frenkel pairs, nearly all in halides, and a like calculation of neutral oxygen vacancies was 0.8 eV off. All those tests but the oxygen vacancies' had VASP's energies for the supercells, and not our DFT code's. The cells weren't relaxed again in our DFT code, which would usually change the energies only slightly. A capture's relaxation and emission peak are more sensitive to that."}, "notes": ["Charges from +1 to −1 were calculated, in a supercell of 48 atoms whose images lie 9.9 Å apart. There, at one mean-value k-point, away from Γ, VASP relaxed seven defect structures with PBEsol, and then, with r²SCAN, the best at each charge that the defect held. A relaxation stops, often at its first step in the second functional, once it is predicted to gain under 4 meV more in the first or 8 meV in the second, and that gain is counted. One that runs out of steps may have up to 50 meV left. The size correction (after Kumagai and Oba) uses a static permittivity of 3.7 to 3.9 by axis.", "The remaining notes are on the crystal's structure and ground state.", "A real form can lie above another if it is made at high pressure or temperature. DFT can also misrank two forms, as r²SCAN puts rutile above anatase, and hcp Co above bcc.", "The gap in r²SCAN is typically 20 to 30% too narrow, by our tests."], "caution": "Some of these results are doubtful; see the notes after them.", "structure": {"cell": {"a": 4.951, "c": 7.315}, "sites": [["Si", "4a", 0, 0, 0], ["O", "8d", 0.0972, 0.25, 0.125]], "relaxed_in": "r²SCAN", "starting_structure": "a calculated one from the Materials Project"}, "values": {"host_band_gap_eV": 7.71, "stable_charges": [0, -1], "further_charges_may_be_stable": true, "transition_levels": [{"charges": "0/-1", "above_valence_band_eV": 2.98, "below_conduction_band_eV": 4.73, "kind": "hole localised at the defect"}], "formation_energy_with_fermi_level_at_valence_band_top_eV": {"0": 1.71, "-1": 4.69}, "formation_energy_with_fermi_level_in_mid_gap_eV": 0.83, "growth_for_these_energies": {"favours_the_defect": "most", "chemical_potentials_from_elements_at_0_K_eV": {"Al": -6.65, "Si": -6.85}, "in_equilibrium_with": ["O₂ gas at 1000 K and 1 bar", "solid Al₂SiO₅ from the Materials Project"]}, "unpaired_electrons": {"0": 1, "-1": 0}, "capture_of_a_carrier": {"charge_before": 0, "captures": "electron", "zero_phonon_line_eV": 4.73, "relaxation_energy_eV": 1.53, "mean_phonon_energy_meV": 84, "huang_rhys_factor": 18.1, "classical_barrier_to_nonradiative_capture_eV": 1.68, "emission_peak_if_radiative_eV": 3.21, "emission_width_at_300_K_eV": 0.88}}, "ground_state": {"method": "r²SCAN", "program": "our DFT code", "energy_above_hull_meV_per_atom": 6, "magnetic_order": "none"}, "notes_on_the_results": {"notes": ["Aligned by the mean electrostatic potential, HSE06's valence-band top lies 0.89 eV below r²SCAN's, and its conduction-band bottom 0.27 eV above r²SCAN's, whose gap is 6.55 eV with the supercell's settings. Unless it is said below, a deep level stays put while those edges move, so its depth changes by that edge's shift.", "The formation energies and levels are from single points in our DFT code with r²SCAN, at the same k-point, on the structures that VASP relaxed: the perfect cell's and the defect's at charges of +1, 0 and −1, and also as the trapped hole distorts it. The elements' energies are our DFT code's too, as the chemical potentials are. The structures, the spins, the orbitals that decide which states count and the relaxation that follows a capture are VASP's. So are r²SCAN's own gap and band edges above, and the energy by which the perfect crystal traps a carrier, which therefore compares only roughly with the energies here.", "At the level (0/−1) the hole is localised on a single O (one with 1 Al and 1 Si neighbours). Its energy is taken from the orbital that it empties, in the distorted cell with that orbital filled, since r²SCAN would spread it out, and moves with the valence-band top from r²SCAN to HSE06. It isn't known whether the defect can turn positive, since no starting structure put a second hole into the first one's distortion.", "At a charge of −1, it has 4 O at 1.73 Å, where Si had 4 O at 1.61 Å. At a charge of 0 the defect has the localised hole. 80% of its orbital is on one O, with 7% on another O nearby. The first O's bond to Si, of 1.58 Å, lengthens by 0.09 Å, and its bond to Al, of 1.73 Å, lengthens by 0.11 Å. The angle between those two bonds opens from 136° to 146°.", "At a charge of 0 the defect can capture an electron from the conduction-band bottom, which frees 4.73 eV. The atoms then move, by 3.6 amu^½ Å in mass-weighted distance, and give 1.53 eV to phonons, so the emission peaks at 3.21 eV. Of that relaxation, 0.43 eV is the correction for the cell's size, mostly for the ions' polarisation beyond it. The motion and its forces are only those within the cell. By the forces that set off that motion, the phonons' mean energy is 84 meV, and so the Huang–Rhys factor is 18. That makes the band 0.84 eV wide at half its height in the cold, and 0.88 eV at 300 K. The two states' parabolas cross 1.7 eV up, which is the classical barrier to capture without light. Any error in HSE06's gap passes into these energies. Stiff modes rule the phonons' mean energy, so the Huang–Rhys factor is a lower bound. In our tests in GaN, this method's emission peaks were 0.15 to 0.9 eV too low.", "At a charge of +1 at least one starting structure didn't settle, or rearranged the whole cell, and is left out.", "These further numbers aren't settled. A state at a charge of +1 isn't counted, since this method can't put a further, loosely held hole on the same footing as the trapped first one. If it is counted, then by r²SCAN's own states, at +1, 0 and −1, without the trapped one, (+1/0) lies 0.46 eV above the valence-band top.", "By this method a hole also traps itself in the perfect crystal, by 0.85 eV, so no more than the rest of its depth binds it to the defect.", "O₂ is taken as no richer than at 1000 K and 1 bar, and all else is at 0 K. With the Fermi level less than 3.02 eV below the conduction-band bottom its energy is below zero, so it would form until it had pushed the Fermi level back.", "Only the nearest neighbours are listed, so longer bonds may be left out. HSE06 often makes so wide a gap too narrow, by a few tenths of an eV or, in the widest, by over 2 eV, so levels may lie further from one edge or both than is given, and one just inside the true gap may be missed. The edges' error also passes into the formation energies of charged states, and of those with a shallow or localised carrier.", "The remaining notes are on the crystal's structure and ground state.", "The crystal lies 6 meV per atom above another structure of this formula, a measured one (COD 9005017) in space group P3_221."]}, "run_times": {"this_property": ["Our DFT code, r²SCAN single point, 6 runs: from 5 s (6 atoms, 5×5×5 k-mesh) to 22 s (48 atoms, 1 k-point, spin-polarised) on 4 vCPUs, summing to 74 s.", "Our DFT code, HSE06 single point (6 atoms, 75 k-points): 6 s on 16 vCPUs (AMD EPYC).", "Our DFT code, r²SCAN single point with band energies, 2 runs (6 atoms, 6×6×6 k-mesh): 5 s (bands at 4 k-points) and 6 s (bands at 18 k-points) on 4 vCPUs.", "Our DFT code, r²SCAN DFPT Γ-point phonons, permittivity and Born charges with their ground state (6 atoms, 5×5×5 k-mesh, further k-points of its own for the field's response): 15 s on 4 vCPUs (AMD EPYC).", "pydefect, finite-size charge corrections, 14 runs: 1 to 4 s each on 4 vCPUs, summing to 34 s.", "Its runs, timed or not, include those on the perfect crystal, and any on an element, but not those behind its hull of competing phases."]}}